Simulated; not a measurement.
{"formula": "V3GaC2", "space_group": "P6_3/mmc", "property": "Bader charges", "method": {"name": "r²SCAN, with Bader's analysis of the density", "program": "our DFT code", "known_error": "In our tests on over 100 crystals, our DFT code's and VASP's mean charges of an element differed by 0.01 e in the median, and by about 0.3 e at most, in perchlorates, where our DFT code's match a calculation with all the electrons."}, "notes": ["Sites are numbered by element in the order of the structure's list, and are given only where an element's atoms differ by 0.05 e or more.", "A Bader charge is not an oxidation state: in a salt it's usually smaller, and in an alloy it also counts how the atoms share the space.", "Our own script averages the atoms' charges, and gives any maximum of the density on a bond between two like atoms of a non-metal or metalloid to those atoms.", "Electrons between the atoms, as in an electride, count as an atom's unless the density has a maximum there."], "values": {"mean_charges_e": {"V": 1.33, "Ga": -0.59, "C": -1.7}, "charges_of_unlike_sites_e": {"V1": 1.56, "V2": 1.22}, "mean_basin_volumes_Å3": {"V": 8.8, "Ga": 17.7, "C": 10.5}}, "structure": {"cell": {"a": 2.919, "c": 17.603}, "sites": [["V", "2a", 0, 0, 0], ["V", "4f", "1/3", "2/3", 0.1303], ["Ga", "2b", 0, 0, 0.25], ["C", "4f", "1/3", "2/3", 0.57]], "relaxed_in": "r²SCAN", "starting_structure": "a calculated one, made by putting other elements into a structure from the Materials Project or the Crystallography Open Database and relaxing it with the learned potential PET-OMat"}, "ground_state": {"method": "r²SCAN", "program": "our DFT code", "energy_above_hull_meV_per_atom": 0, "magnetic_order": "none"}, "run_times": {"this_property": ["Our DFT code, r²SCAN single point with Bader charges (12 atoms, 867 k-points): 21 s on 4 vCPUs (AMD EPYC)."]}}